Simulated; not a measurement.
{"formula": "ZrO2", "space_group": "Pca2_1", "property": "point defect", "of": {"defect": "Fe on Zr's site"}, "method": {"name": "HSE06 supercell at one k-point, with the atoms relaxed from where r²SCAN left them after a search in PBEsol, and corrected for its size", "program": "VASP 6.6.1, with our DFT code for the band gap and the permittivities, and pydefect 0.10.1 for the correction", "known_error": "Twelve levels of V to Ni in five semiconductors, none an oxide or halide, lay 0.2 eV too near the valence band on average and up to 0.75; those tests had no relaxation in the hybrid. This method failed a later check on 3d metals on a host atom's site, though it would have passed without the cases in Ge. It missed 10 of 29 measured levels, and we allowed at most a fifth. With each missed one put at a band edge, it was off by 22% of the gap on average, and a guess of mid-gap by 22%. That leaves out 16 more, which it hadn't settled or hadn't been run for. Of the 14 in hosts other than Ge it missed 1, and was off by 9%, against that guess's 22%."}, "notes": ["Charges from +4 to −4 were calculated, in a supercell of 96 atoms whose images lie 10.6 Å apart. There, at one mean-value k-point, away from Γ, VASP relaxed 110 defect structures with PBEsol, and then, with r²SCAN, the best at each charge that the defect held. A relaxation stops, often at its first step in the second functional, once it is predicted to gain under 4 meV more in the first or 8 meV in the second, and that gain is counted. One that runs out of steps may have up to 50 meV left. The size correction (after Kumagai and Oba) uses a static permittivity of 22 to 28 by axis.", "The remaining notes are on the crystal's structure and ground state.", "The gap in r²SCAN is typically 20 to 30% too narrow, by our tests."], "caution": "Some of these results are doubtful; see the notes after them.", "values": {"stable_charges": null, "transition_levels": null}, "structure": {"cell": {"a": 5.287, "b": 5.073, "c": 5.098}, "sites": [["Zr", "4a", 0.0306, 0.2336, 0], ["O", "4a", 0.1342, 0.4323, 0.3582], ["O", "4a", 0.2294, 0.9637, 0.7512]], "relaxed_in": "r²SCAN", "starting_structure": "a calculated one from the Materials Project"}, "ground_state": {"method": "r²SCAN", "program": "our DFT code", "energy_above_hull_meV_per_atom": 17, "magnetic_order": "none"}, "notes_on_the_results": {"notes": ["VASP then relaxed the perfect cell and twelve of the defect's structures in HSE06, on the same lattice. The perfect cell's atoms moved by up to 0.02 Å, which gained 0.04 eV, and the defect's structures were given the same moves beforehand. The valence-band top is the perfect cell's highest level, moved by r²SCAN's step from its k-point to the true top. The gap of 5.51 eV is HSE06's by our DFT code on r²SCAN's structure, plus the 0.01 eV by which relaxing widened it at the cell's k-point.", "With r²SCAN, VASP also ran the states that are stable or nearly so in a larger supercell, of 192 atoms whose images lie 14.4 Å apart, but not every run there finished and came to rest. So they all keep the first cell's energies.", "Its levels in HSE06 aren't settled, since not every run finished soundly.", "Counting from the valence-band top, the study from r²SCAN's energies, in HSE06's gap of 5.50 eV on r²SCAN's structure, has (+3/+1) at 0.39 eV; (+1/0) at 1.27 eV; (0/−1) at 1.40 eV; (−1/−2) at 3.58 eV; (−2/−3) at 5.12 eV; (−3/−4) at 5.26 eV. Not all of that study's levels are settled.", "These further numbers aren't settled. By HSE06's own states, at +1, 0, −1, −2, −3 and −4, (+1/0) lies 0.64 eV above the valence-band top, (0/−1) lies 0.69 eV above the valence-band top and (−1/−2) lies 2.31 eV below the conduction-band bottom.", "This defect has settled charges or levels only in r²SCAN, so no other functional confirms them.", "Across a series of dopants on Zr's site in this crystal, r²SCAN, HSE06 and DD-RSH-CAM agree on the trend of the levels that all three give as values. Among 12 dopants, 24 pairs of those levels have the same charges and lie at least 5% of the gap apart in some functional, and all three put 24 of these pairs in the same order. That leaves out any level that one of them doesn't settle, on which they may agree less. On whether a dopant can turn positive, negative, both or neither anywhere in the gap, they agree for 9 of the 10 whose stable charges all three give.", "The remaining notes are on the crystal's structure and ground state.", "The crystal lies 17 meV per atom above another structure of this formula, a measured one (COD 2300296) in space group P2_1/c."]}, "run_times": {"this_property": ["Our DFT code, r²SCAN single point (12 atoms, 72 k-points): 4 s on 4 vCPUs (AMD EPYC).", "Our DFT code, HSE06 single point with band energies (12 atoms, 36 k-points, bands at 8 k-points): 55 s on 16 vCPUs (Intel Xeon).", "Our DFT code, r²SCAN single point with band energies (12 atoms, 128 k-points, bands at 4 k-points): 6 s on 4 vCPUs (AMD EPYC).", "Our DFT code, r²SCAN DFPT Γ-point phonons, permittivity and Born charges with their ground state (12 atoms, 72 k-points, further k-points of its own for the field's response): 13 s on 16 vCPUs (AMD EPYC).", "pydefect, finite-size charge corrections, 112 runs: 2 to 4 s each on 4 vCPUs (AMD EPYC), summing to 5.2 min.", "Its runs, timed or not, include those on the perfect crystal, and the semilocal search for the defect's structures."]}}